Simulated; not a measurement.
{"formula": "Fe3Rh4Al", "space_group": "Pmmm", "property": "electric field gradients and quadrupole couplings", "method": {"name": "r²SCAN", "program": "dft", "known_error": "In our tests on 74 crystals, none a known magnet or with a U, 83 quadrupole couplings lay typically 10% from the measured ones, but small ones can be far off, and in four salts with nearly degenerate d orbitals Fe's Mössbauer splittings were mostly 1.6 to 3 times too large."}, "notes": ["The gradients are for atoms at rest. Vzz is the tensor's principal value of largest size. A coupling is the size of eQVzz/h, for the isotope's tabulated quadrupole moment Q (Stone, IAEA, INDC(NDS)-0833, 2021). A site's number counts its element's sites in the structure's order.", "The gradients are those of the magnetic state, whose order, uneven filling of the orbitals or slight distortion can give a site a gradient or an asymmetry that the structure's symmetry forbids. Where it makes a site's atoms differ, the largest is given. An NQR line leaves out the hyperfine field of that order, which would split it.", "The remaining notes are on the crystal's structure and ground state.", "r²SCAN puts the magnetic metals Cr, Fe and Co too low in energy beside many of their compounds, so one that has been made can seem unstable, most of all where that element is among its competing phases.", "r²SCAN can give a metal moments that are too large, or that the real one lacks, and can choose the wrong order."], "caution": "The crystal's structure or ground state is in some doubt; see the notes after the results.", "values": {"sites": {"Fe1": {"Vzz_1e21_V_per_m2": -1.14, "asymmetry": 0.36}, "Fe2": {"Vzz_1e21_V_per_m2": 1.4, "asymmetry": 0.14}, "Rh1": {"Vzz_1e21_V_per_m2": -1.73, "asymmetry": 0.2}, "Rh2": {"Vzz_1e21_V_per_m2": 1.6, "asymmetry": 0.37}, "Rh3": {"Vzz_1e21_V_per_m2": 1.29, "asymmetry": 0.56}, "Al": {"Vzz_1e21_V_per_m2": 0.38, "asymmetry": 0.35, "Vzz_axis": "along a", "isotope": "27Al", "quadrupole_coupling_size_MHz": 1.35, "highest_NQR_line_MHz": 0.396}}}, "structure": {"cell": {"a": 2.971, "b": 4.23, "c": 8.492}, "sites": [["Fe", "1a", 0, 0, 0], ["Fe", "2r", 0, 0.5, 0.2491], ["Rh", "1f", 0.5, 0.5, 0], ["Rh", "1h", 0.5, 0.5, 0.5], ["Rh", "2s", 0.5, 0, 0.252], ["Al", "1c", 0, 0, 0.5]], "relaxed_in": "r²SCAN", "starting_structure": "a calculated one from the Alexandria database"}, "ground_state": {"method": "r²SCAN", "program": "dft", "energy_above_hull_meV_per_atom": 14, "magnetic_order": "ferromagnetic"}, "notes_on_the_results": {"notes": ["By Löwdin's projections, Al's p orbital along the axis of Vzz holds 0.73 electrons, and the two across it 0.85 each on average. These counts move charge from anions to cations, so they compare only between sites with like neighbours, and to about 0.03 electron. In our tests an imbalance of under 0.2 electron followed the gradient poorly.", "At Fe1, Fe2, Rh1, Rh2 and Rh3, a coarser mesh of k-points may change the gradient by up to a quarter, or by 0.04 × 10²¹ V/m² where it is small.", "The remaining notes are on the crystal's structure and ground state.", "The ground state leaves out spin–orbit coupling, which is strong on Rh, and can change or remove the moments, and with them the order and any gap."]}, "run_times": {"this_property": ["r²SCAN single point with electric field gradients, 2 runs (8 atoms, spin-polarised): 69 s (1,728 k-points) and 2.5 min (3,640 k-points) on 16 vCPUs (AMD EPYC).", "r²SCAN single point (8 atoms, 840 k-points, spin-polarised): 45 s on 16 vCPUs (AMD EPYC).", "Together these used 70 vCPU-minutes."]}}